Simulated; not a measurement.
{"formula": "B4C", "space_group": "Cm", "property": "surface energy and band edges", "of": {"face": "(1 1 0)", "terminations": ["B3C, with 2 B at 0.87 Å beneath it as cut", "2 B, with 2 B at 0.56 Å and C at 0.84 Å beneath it as cut"]}, "method": {"name": "r²SCAN on a slab", "program": "dft"}, "notes": ["The cut breaks 33.4 B–B (1.75 to 1.81 Å) and 8.4 B–C (1.76 Å) bonds per nm², for the two new faces together.", "The slab's two sides differ, so its energy and stress are their means, and any pair of numbers is in the order of the terminations.", "The slab is bare and stoichiometric. A learned potential (PET-OMat) chose its cut.", "The remaining notes are on the crystal's structure and ground state.", "The gap in r²SCAN is typically 20 to 30% too narrow, by our tests."], "caution": "Some of these results are doubtful; see the notes after them.", "values": {"mean_surface_energy_J_per_m2": null, "ionisation_energy_eV": null, "electron_affinity_eV": null}, "structure": {"cell": {"a": 8.753, "b": 5.594, "c": 5.045, "beta": 118.8}, "sites": [["B", "2a", 0, 0, 0], ["B", "2a", 0.1852, 0, 0.6568], ["B", "2a", 0.3834, 0, 0.6312], ["B", "2a", 0.6939, 0, 0.8083], ["B", "4b", 0.0249, 0.1625, 0.324], ["B", "4b", 0.1327, 0.2568, 0.1185], ["B", "4b", 0.2509, 0.2543, 0.5141], ["B", "4b", 0.3566, 0.161, 0.304], ["C", "2a", 0.1965, 0, 0.9944], ["C", "2a", 0.5729, 0, 0.9232], ["C", "2a", 0.8177, 0, 0.701]], "relaxed_in": "r²SCAN", "starting_structure": "a calculated one from the Alexandria database", "slab": {"atoms": 75, "thickness_A": 22.6, "surface_cell": {"a": 5.04, "b": 5.19, "gamma": 66.0}}}, "ground_state": {"method": "r²SCAN", "program": "dft", "energy_above_hull_meV_per_atom": 0, "magnetic_order": "none"}, "notes_on_the_results": {"notes": ["As cut, the slab has an electric field inside, from a polar cut or from charge that passes between its sides, and it wasn't relaxed. Another termination of this face needn't have one. Such a field tilts a slab's levels, and makes its energy depend on its thickness. So its figures are unreliable, and none is given as a value."], "on_the_method": {"known_error": "None applies, since it gives no value."}}, "run_times": {"this_property": ["The learned potential PET-OMat, first guess at the structure, which DFT may not use (15 atoms): 10 s on 4 vCPUs (Intel Xeon).", "The learned potential PET-OMat, screening and relaxations of candidate slabs, 5 runs (at most 128 atoms): from 3.1 min (1 face) to 14 min (12 faces) on 16 vCPUs (AMD EPYC), summing to 30 min.", "r²SCAN single point, 27 runs: from 3 s (30 atoms, 56 k-points) to 17 min (150 atoms, 60 k-points, cell with vacuum) on 16 vCPUs, summing to 59 min.", "r²SCAN single point, 6 runs: from 5 s (15 atoms, 96 k-points) to 25 s (45 atoms, 16 k-points, cell with vacuum) on 4 vCPUs (AMD EPYC), summing to 61 s.", "r²SCAN relaxation in a fixed cell, 3 runs (cell with vacuum): from 1.8 min (45 atoms, 49 k-points, 5 steps) to 2.5 min (75 atoms, 49 k-points, 4 steps) on 16 vCPUs (AMD EPYC), summing to 6.1 min.", "HSE06 single point with band energies (15 atoms, 60 k-points, bands at 4 k-points): 17 s on 16 vCPUs (AMD EPYC).", "r²SCAN single point with band energies, 2 runs (15 atoms, 60 k-points, bands at 1 k-point): 5 s each on 4 vCPUs (AMD EPYC).", "HSE06 single point (45 atoms, 16 k-points, cell with vacuum): 4.4 min on 16 vCPUs (AMD EPYC).", "Together these used 27 vCPU-hours.", "These runs were for 8 cuts of its faces together."]}}